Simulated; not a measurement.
{"formula": "LiSr3NbO6", "space_group": "R-3c", "property": "Seebeck coefficient against doping and temperature", "of": {"carriers": "electrons"}, "method": {"name": "Boltzmann equation at a constant relaxation time, on r²SCAN's bands with spin–orbit coupling", "program": "The DFT code and BoltzTraP2 26.3.1", "known_error": "In our only tests with gaps over 1 eV in r²SCAN, on three oxides and TiCoSb, whose gaps reach 2.2 eV, it fell short of all 14 measured coefficients, typically by a third."}, "notes": ["BoltzTraP2 interpolated the bands from 103 k-points that symmetry leaves distinct, and misses further points near the edges by about 1 meV.", "Each mass is that of one parabolic band with as many electrons and the same conductivity or Seebeck coefficient.", "The values without an axis are for grains of all orientations side by side.", "While one sign of carrier conducts, the coefficient depends on how the relaxation time changes with energy, and not on its length. The second set of values has scattering in proportion to the density of states, which in doped crystals missed measurements by more, nearly always falling short, and sometimes had the wrong sign.", "The highest power factor is sought among the dopings of 10¹⁷ to 10²¹ per cm³ that give the coefficient the carriers' own sign, and leave the Fermi level within 0.5 eV of the gap.", "Doping only moves the Fermi level in the static crystal's bands, which is crude at 10²¹ per cm³. Phonon drag and polarons are left out, and whether the crystal can be so doped or so heated isn't calculated.", "The remaining notes are on the crystal's structure and ground state.", "In a wide-gap oxide of Ti, V, Nb, Ta, Mo or W, the gap in r²SCAN is typically 0 to 15% below the measured edge of absorption, by our tests."], "structure": {"cell": {"a": 9.802, "c": 11.17}, "sites": [["Li", "6a", 0, 0, 0.25], ["Sr", "18e", 0.3534, 0, 0.25], ["Nb", "6b", 0, 0, 0], ["O", "36f", 0.0243, 0.1763, 0.3955]], "relaxed_in": "r²SCAN", "starting_structure": "a calculated one from the Materials Project"}, "values": {"net_doping_per_cm3": [1e+18, 1e+19, 1e+20, 1e+21], "seebeck_coefficient_microvolt_per_K": {"300 K": [-670, -472, -279, -111], "600 K": [-747, -548, -351, -156], "900 K": [-777, -578, -380, -181]}, "seebeck_coefficient_with_scattering_by_density_of_states_microvolt_per_K": {"300 K": [-586, -389, -203, -75], "600 K": [-700, -502, -307, -133], "900 K": [-750, -552, -354, -164]}, "seebeck_coefficient_by_axis_microvolt_per_K": {"a": {"300 K": [-656, -458, -264, -97], "600 K": [-737, -539, -342, -151], "900 K": [-774, -575, -377, -181]}, "c": {"300 K": [-682, -484, -291, -122], "600 K": [-754, -556, -358, -160], "900 K": [-779, -580, -382, -181]}}, "conductivity_over_relaxation_time_1e18_per_ohm_m_s": {"300 K": [0.018, 0.18, 1.7, 15], "600 K": [0.014, 0.14, 1.4, 12], "900 K": [0.011, 0.11, 1.1, 10]}, "conductivity_over_relaxation_time_by_axis_1e18_per_ohm_m_s": {"a": {"300 K": [0.013, 0.13, 1.2, 9.3], "600 K": [0.0089, 0.089, 0.88, 7.5], "900 K": [0.007, 0.07, 0.69, 6.2]}, "c": {"300 K": [0.028, 0.28, 2.8, 26], "600 K": [0.024, 0.24, 2.3, 22], "900 K": [0.02, 0.2, 1.9, 18]}}, "fermi_level_above_the_conduction_band_bottom_eV": {"300 K": [-0.13, -0.07, -0.01, 0.08], "600 K": [-0.33, -0.21, -0.09, 0.05], "900 K": [-0.54, -0.37, -0.19, 0.01]}, "conductivity_mass_in_electron_masses": {"300 K": [1.6, 1.6, 1.6, 1.9], "600 K": [2.0, 2.0, 2.1, 2.3], "900 K": [2.5, 2.5, 2.5, 2.8]}, "seebeck_mass_in_electron_masses": {"300 K": [3.9, 3.9, 4.0, 4.1], "600 K": [3.6, 3.6, 3.5, 3.2], "900 K": [3.0, 3.0, 3.0, 2.7]}, "highest_power_factor_over_relaxation_time_1e10_W_per_m_K2_s": {"300 K": 20, "600 K": 31, "900 K": 33}, "doping_at_that_power_factor_per_cm3": {"300 K": 5e+20, "600 K": 7e+20, "900 K": 9e+20}, "seebeck_coefficient_at_that_power_factor_microvolt_per_K": {"300 K": -152, "600 K": -182, "900 K": -191}, "gap_of_these_bands_eV": 3.84}, "ground_state": {"method": "r²SCAN", "program": "dft", "energy_above_hull_meV_per_atom": 0, "magnetic_order": "none"}, "notes_on_the_results": {"notes": ["The bands have a gap of 3.84 eV, against a gap of 3.85 eV without spin–orbit coupling.", "Within 0.3 eV of their bottom, the conduction bands have minima at Γ (one valley), at the zone-boundary point k = (0.5, 0.5, 0) (3 valleys, 0.01 eV higher) and at Γ (one valley, 0.07 eV higher). Here k is in the reciprocal axes of the conventional cell. Valleys with a barrier of under 15 meV between them count as one."]}, "run_times": {"this_property": ["r²SCAN+SOC single point with band energies, 2 runs (22 atoms, 32 k-points): 20 s (bands at 23 k-points) and 60 s (bands at 112 k-points) on 16 vCPUs (AMD EPYC).", "BoltzTraP2, band interpolation and Boltzmann transport (22 atoms, 22 bands, 103 irreducible k-points): 5 s on 4 vCPUs (Intel Xeon).", "BoltzTraP2, band interpolation and search for valleys (22 atoms, 22 bands, 103 irreducible k-points): 2 s on 4 vCPUs (Intel Xeon).", "Together these used 22 vCPU-minutes."]}}